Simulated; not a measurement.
{"formula": "SiSe2F5", "space_group": "C2/m", "property": "electric field gradients and quadrupole couplings", "method": {"name": "r²SCAN+rVV10", "program": "dft", "known_error": "In our tests on 74 crystals, 83 quadrupole couplings of various elements lay typically 10% from the measured ones, and within 25% four times in five, though small ones can be far off."}, "notes": ["The gradients are for atoms at rest. Vzz is the tensor's principal value of largest size. A site's number counts its element's sites in the structure's order."], "caution": "Some of these results are doubtful; see the notes after them.", "values": {"sites": {"Si": {"Vzz_1e21_V_per_m2": 6.13, "asymmetry": 0.25}, "Se": {"Vzz_1e21_V_per_m2": -37.9, "asymmetry": 0.54}, "F1": {"Vzz_1e21_V_per_m2": 18.7, "asymmetry": 0.05, "Vzz_axis": "along b (towards a neighbouring Si)"}, "F2": {"Vzz_1e21_V_per_m2": 12.3, "asymmetry": 0.21, "Vzz_axis": "towards a neighbouring Si"}, "F3": {"Vzz_1e21_V_per_m2": 12.6, "asymmetry": 0.08, "Vzz_axis": "towards a neighbouring Si"}}}, "structure": {"cell": {"a": 13.624, "b": 3.516, "c": 5.2, "beta": 95.26}, "sites": [["Si", "2a", 0, 0, 0], ["Se", "4i", 0.3073, 0, 0.5173], ["F", "2b", 0, 0.5, 0], ["F", "4i", 0.0548, 0, 0.2999], ["F", "4i", 0.1091, 0, 0.886]], "relaxed_in": "r²SCAN+rVV10", "starting_structure": "a calculated one from the Alexandria database"}, "ground_state": {"method": "r²SCAN+rVV10", "program": "dft", "energy_above_hull_meV_per_atom": 56, "magnetic_order": "none"}, "notes_on_the_results": {"notes": ["By Löwdin's projections, F1's p orbital along the axis of Vzz holds 1.73 electrons, and the two across it 1.95 each on average; F2's p orbital along the axis of Vzz holds 1.79 electrons, and the two across it 1.93 each on average; F3's p orbital along the axis of Vzz holds 1.80 electrons, and the two across it 1.94 each on average. These counts move charge from anions to cations, so they compare only between sites with like neighbours, and to about 0.03 electron. In our tests such counts followed large changes of a gradient, but not always those of about 10%.", "At Si and Se, a coarser mesh of k-points may change the gradient by up to a quarter, or by 0.04 × 10²¹ V/m² where it is small.", "The remaining notes are on the crystal's structure and ground state.", "The crystal's relaxation began in space group P-1 with 8 atoms in the primitive cell, and ended within 0.03 Å of the higher symmetry of space group C2/m.", "In our runs, under 1% of the halogen-rich crystals that began from a measured structure were metals without moments. So the real crystal may distort, split its valences or take moments, and have a gap, though HSE06 seldom opened one in such a metal's own structure."]}, "run_times": {"this_property": ["r²SCAN+rVV10 single point with electric field gradients, 2 runs (8 atoms): 22 s (1,600 k-points) and 43 s (3,360 k-points) on 16 vCPUs (AMD EPYC).", "r²SCAN+rVV10 single point (8 atoms, 720 k-points): 17 s on 16 vCPUs (AMD EPYC).", "Together these used 22 vCPU-minutes."]}}